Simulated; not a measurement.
{"formula": "Mn3(PO4)2", "space_group": "P2_1/c", "property": "refractive index and optical absorption", "method": {"name": "r²SCAN+U by independent particles, moved to HSE06's gap, without excitons, local fields, phonons or spin–orbit coupling", "program": "dft", "known_error": "We have no test on magnets, and in our tests on 54 other crystals with direct gaps over 1.2 eV, it missed the refractive index measured below the gap by 3% on average."}, "notes": ["In a magnet one shift for all transitions is crude, and those within an ion's own shell, which colour many such crystals, are missing.", "The onsets share the error of HSE06's gap. We have no test on such salts of divalent manganese, and in our tests on ten ionic halides without moments, to which it gave 4 to 6 eV, HSE06 was 1.1 to 2.6 eV narrower than the measured band gap.", "The remaining notes are on the crystal's structure and ground state.", "In our tests on oxides of divalent Mn or Ni, the gap in r²SCAN with a U was mostly too narrow, by up to 1.8 eV.", "r²SCAN+U can choose the wrong magnetic order, or give one to a crystal that really has none."], "caution": "The crystal's structure or ground state is in some doubt; see the notes after the results.", "values": {"refractive_index_at_long_wavelengths": 1.7, "electronic_permittivity": 2.88, "refractive_index_at_589_nm": 1.71, "refractive_index_at_589_nm_by_polarisation": {"along b": 1.7, "at 27° from a": 1.71, "at 53° from c": 1.73}, "birefringence_at_long_wavelengths": 0.022, "birefringence_at_589_nm": 0.023, "abbe_number": 60, "onset_of_direct_absorption_at_1_per_μm_eV": 5.75, "onset_above_band_gap_eV": 1.13, "onset_of_direct_absorption_at_10_per_μm_eV": 6.74, "direct_absorption_at_589_nm_per_μm": 0, "efficiency_of_an_ideal_solar_cell_0.5_μm_thick_by_direct_absorption_percent": 0.0}, "structure": {"cell": {"a": 5.254, "b": 6.685, "c": 9.979, "beta": 116.33}, "sites": [["Mn", "2a", 0, 0, 0], ["Mn", "4e", 0.2848, 0.1574, 0.3732], ["P", "4e", 0.3438, 0.6665, 0.3067], ["O", "4e", 0.1319, 0.7089, 0.1434], ["O", "4e", 0.2371, 0.0151, 0.8626], ["O", "4e", 0.3573, 0.1281, 0.1829], ["O", "4e", 0.3679, 0.6562, 0.9108]], "relaxed_in": "r²SCAN+U (U = 1.7 eV on Mn)", "starting_structure": "a measured one from the Crystallography Open Database"}, "ground_state": {"method": "r²SCAN+U", "program": "dft", "energy_above_hull_meV_per_atom": 0, "magnetic_order": "ferrimagnetic", "kind_of_order_is_decided_in_this_method": false}, "notes_on_the_results": {"notes": ["Every transition is moved up by 1.09 eV, which makes the least direct gap 4.93 eV, as in HSE06. The band gap in HSE06 is 4.62 eV, and without phonons nothing is absorbed between the two.", "The transition across r²SCAN+U's least direct gap, at Γ, is forbidden or nearly so: its Kane energy 2|p|²/m is under 0.01 eV. The first transition at that point whose mean Kane energy is 1 eV or more lies 2.45 eV higher.", "Direct absorption that is under 1 per μm, but can still matter in a thick piece, begins at the least direct gap of 4.93 eV.", "Some polarisation reaches 1 per μm at 5.63 eV, and at 5.84 eV all of them do, a spread of 0.21 eV. The first polarisation lies along b and the last at 43° from a, 90° apart.", "The remaining notes are on the crystal's structure and ground state.", "The magnetic order is undecided, since the lowest states are too close to rank with confidence.", "The gap depends on the order: in r²SCAN+U and on the same k-points, another state, with opposed spins and no net moment, has a gap that is 0.24 eV wider."]}, "run_times": {"this_property": ["HSE06 single point with band energies (26 atoms, 24 k-points, bands at 1 k-point, spin-polarised): 55 s on 16 vCPUs (AMD EPYC).", "r²SCAN+U single point with independent-particle optics, 2 runs (26 atoms, 144 k-points, spin-polarised): 66 s (1 k-point for the optics, 73 empty bands) and 12 min (101 empty bands) on 16 vCPUs (AMD EPYC).", "Together these used 3.7 vCPU-hours."]}}